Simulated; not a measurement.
{"formula": "CsTlUCl6", "space_group": "P-31c", "property": "refractive index and optical absorption", "method": {"name": "r²SCAN+U by independent particles, moved to HSE06's gap, without excitons, local fields, phonons or spin–orbit coupling", "program": "dft", "known_error": "We have no test on magnets, and in our tests on 54 other crystals with direct gaps over 1.2 eV, it missed the refractive index measured below the gap by 3% on average."}, "notes": ["In a magnet one shift for all transitions is crude, and those within an ion's own shell, which colour many such crystals, are missing. With Tl and uranium, spin–orbit coupling could lower the edge by anything from almost nothing to about 1.2 eV, and no value from this spectrum is corrected for that. If p, d or f levels of Tl and uranium form a band edge, spin–orbit coupling mixes them, which can brighten a weak or forbidden transition, though not one that parity forbids, and can shrink the spread between polarisations. r²SCAN+U misplaces the f levels of uranium, so the transitions from or to them are unreliable.", "Spin–orbit coupling, which is left out, splits a partly filled f shell, and may change the gap and this spectrum markedly.", "The onsets share the error of HSE06's gap. We have no test on such magnets, and in our tests on four magnetic dioxides of actinides HSE06 missed the measured gap by 0.3 eV on average.", "The remaining notes are on the crystal's structure and ground state.", "The ground state's moments on uranium are the spins alone, without the orbital moments that spin–orbit coupling brings. The real moments on uranium, and their order, may be quite different, or they may vanish.", "In our tests on UO₂, CeO₂ and CeF₃, the gap in r²SCAN+U was about 1 to 3 eV too narrow (against the measured gaps in Chen and Kaltsoyannis, J. Phys. Chem. C 126, 11426, 2022; Lukens et al., Chemical Science, 2023; and Itoh et al., Journal of Luminescence, 2009).", "With spin–orbit coupling a gap in r²SCAN+U is usually too narrow, so it needn't be nearer the real one than the gap without.", "r²SCAN+U can choose the wrong magnetic order, or give one to a crystal that really has none."], "caution": "Some of these results are doubtful; see the notes after them.", "values": {"refractive_index_at_long_wavelengths": 1.71, "electronic_permittivity": 2.92, "refractive_index_at_589_nm": 1.74, "refractive_index_at_589_nm_by_polarisation": {"across c": 1.76, "along c": 1.71}, "birefringence_at_long_wavelengths": 0.041, "birefringence_at_589_nm": 0.045, "abbe_number": 30, "onset_of_direct_absorption_at_1_per_μm_eV": 3.25, "onset_above_band_gap_eV": 0.07, "onset_of_direct_absorption_at_10_per_μm_eV": 5.43, "direct_absorption_at_589_nm_per_μm": 0, "efficiency_of_an_ideal_solar_cell_0.5_μm_thick_by_direct_absorption_percent": 0.7}, "structure": {"cell": {"a": 8.242, "c": 11.183}, "sites": [["Cs", "2c", "1/3", "2/3", 0.25], ["Tl", "2b", 0, 0, 0], ["U", "2d", "2/3", "1/3", 0.25], ["Cl", "12i", 0.0799, 0.3965, 0.6145]], "relaxed_in": "r²SCAN+U (U = 1 eV on uranium)", "starting_structure": "a calculated one from the Alexandria database"}, "ground_state": {"method": "r²SCAN+U", "program": "dft", "energy_above_hull_meV_per_atom": 42, "magnetic_order": "ferromagnetic", "kind_of_order_is_decided_in_this_method": false}, "notes_on_the_results": {"notes": ["Every transition is moved up by 1.37 eV, which makes the least direct gap 3.23 eV, as in HSE06. The band gap in HSE06 is 3.18 eV, and without phonons nothing is absorbed between the two.", "The transition across r²SCAN+U's least direct gap, at M, is weak: its Kane energy 2|p|²/m is 0.01 eV, as a mean over polarisations (0.02 across c and 0.00 along c). No transition at that point up to 3.0 eV higher has a mean Kane energy of 1 eV.", "Some polarisation reaches 1 per μm at 3.24 eV, but from 3.31 to 4.46 eV none does, and only at 4.49 eV do they all. By axis, it is first reached at 3.24 eV across c and 4.46 eV along c. In between, the strongest absorption falls back to 0.00 per μm, at 3.65 eV.", "Up to 10 eV, the mean ε₂, smoothed by 0.1 eV, has peaks of 1.7 at 5.8 eV and 4.8 at 8.0 eV.", "Sunlight (AM1.5G) offers 1.1 mA/cm² above the band gap of 3.18 eV, of which a film 500 nm thick on a mirror, with no reflection at its front, absorbs 0.3. With only the radiative loss of a perfect absorber with that gap, a film's efficiency would be 0.7%.", "A weaker band lies below the main absorption, and the onset at 1 per μm may be either's.", "The remaining notes are on the crystal's structure and ground state.", "The magnetic order is undecided, since the lowest states are too close to rank with confidence. The spins lie 7.3 Å or more apart and hardly couple, so they would be paramagnetic at all but the lowest temperatures.", "The gap depends on the order: in r²SCAN+U and on the same k-points, another state, with opposed spins and no net moment, has a gap that is 0.06 eV wider."]}, "run_times": {"this_property": ["HSE06 single point with band energies, 2 runs (18 atoms, 18 k-points, bands at 2 k-points, spin-polarised): 2.7 to 3.3 min each on 32 vCPUs (Intel Xeon).", "PBEsol+U single point, 2 runs (18 atoms, 2×2×2 k-mesh, spin-polarised): 30 to 38 s each on 4 vCPUs (Intel Xeon).", "PBEsol+U search for the lowest filling of the orbitals (18 atoms, 2×2×2 k-mesh, spin-polarised, light settings): 1.8 min on 4 vCPUs (Intel Xeon).", "r²SCAN+U single point with independent-particle optics, 2 runs (18 atoms, 81 k-points, spin-polarised): 47 s (1 k-point for the optics, 62 empty bands) and 13 min (135 empty bands, k·p interpolation between the k-points) on 16 vCPUs (Intel Xeon).", "Together these used 7.1 vCPU-hours."]}}